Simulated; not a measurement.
{"formula": "Mg2PSe", "space_group": "R3m", "property": "elastic stiffness", "method": {"name": "r²SCAN, from the stresses under strains of about 1% with the atoms relaxed, at 0 K", "program": "dft", "known_error": "In our tests of r²SCAN on semiconductors and insulators without moments, the bulk modulus was typically 6% from the measured one (167 crystals), and the shear modulus 4%, mostly too high (57)."}, "notes": ["The constants are the independent ones, in Voigt's notation, with x along a and y in the plane of a and b.", "The first three moduli are a polycrystal's, as Hill's means of Reuss's and Voigt's bounds, and they give the sound speeds and the Debye temperature. The hydrostatic bulk modulus is a single crystal's, in the limit of zero pressure. The minimum conductivity is Cahill's estimate of what vibrations alone would carry in the same solid fully disordered, at high temperature, and isn't the crystal's.", "An elastically stable crystal can still have unstable vibrations."], "values": {"bulk_modulus_GPa": 67.5, "shear_modulus_GPa": 38.8, "young_modulus_GPa": 97.6, "poisson_ratio": 0.26, "elastically_stable": true, "elastic_constants_GPa": {"C11": 133, "C12": 50.3, "C13": 24.5, "C33": 143, "C44": 28.6, "C14": 1.2}, "density_g_per_cm3": 3.35, "hydrostatic_bulk_modulus_GPa": 67.4, "bulk_modulus_bounds_GPa": [67.4, 67.5], "shear_modulus_bounds_GPa": [37.1, 40.4], "universal_anisotropy_index": 0.44, "bulk_over_shear_modulus": 1.74, "young_moduli_along_x_y_z_GPa": [113, 113, 136], "linear_compressibilities_along_x_y_z_per_TPa": [4.73, 4.73, 5.39], "longitudinal_sound_speed_km_per_s": 5.96, "transverse_sound_speed_km_per_s": 3.4, "mean_sound_speed_km_per_s": 3.78, "debye_temperature_K": 417, "minimum_lattice_thermal_conductivity_W_per_m_K": 0.98}, "structure": {"cell": {"a": 3.98, "c": 34.365}, "sites": [["Mg", "3a", 0, 0, 0], ["Mg", "3a", 0, 0, 0.0933], ["Mg", "3a", 0, 0, 0.2423], ["Mg", "3a", 0, 0, 0.501], ["P", "3a", 0, 0, 0.8], ["P", "3a", 0, 0, 0.8686], ["Se", "3a", 0, 0, 0.3796], ["Se", "3a", 0, 0, 0.6218]], "relaxed_in": "r²SCAN", "starting_structure": "a calculated one from the Alexandria database"}, "ground_state": {"method": "r²SCAN", "program": "dft", "energy_above_hull_meV_per_atom": 93, "magnetic_order": "none"}, "notes_on_the_results": {"notes": ["The remaining notes are on the crystal's structure and ground state.", "At its size, the gap in r²SCAN is typically 20 to 40% too narrow, by our tests, and can be under half the real one."]}, "run_times": {"this_property": ["r²SCAN relaxation in a fixed cell for the elastic constants, 5 runs (8 atoms, 432 k-points): from 7 s (2 steps) to 45 s (4 steps) on 16 vCPUs, summing to 2.3 min."]}}